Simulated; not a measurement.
{"defect": "a vacancy of Ga", "place": "6.2 Å into the GaN from interface 2, GaN(1-100) under SiO₂", "stack": "SiO₂ on GaN(1-100)", "series": ["the Ga vacancy in a stack of SiO₂ on GaN(1-100), by its depth at interface 2, GaN(1-100) under SiO₂"], "model": "The clean cell has 269 atoms and is 12.7 × 10.4 Å in the plane. It repeats 13 Å of GaN and 12 Å of amorphous SiO₂, with no vacuum. In the plane the GaN has r²SCAN's lattice constant (a = 3.184 Å). The film is one small, fully bonded network of about 2.2 g/cm³, which stands in for the glass. Each face has seven Ga–O and seven N–Si bonds to the film. The cell is one of 48 networks that were annealed by switching bonds under a model of springs, with four H atoms on chosen sorts of site. The learned potential PET-MAD relaxed the lowest, and r²SCAN chose among eight for a low energy, a clean gap, a small field in the channel and a usual density. The cell was aged until 47 anneals and pushes with PET-MAD proposed nothing that r²SCAN put 0.01 eV lower. r²SCAN then relaxed its atoms and its period. A real interface has many local structures, and this is only one.", "method": "Plane-wave PAW DFT in our DFT code, with waves that fade out about a cutoff of 510 eV and end at 561, the one k-point (¼, ¼, ¼) and 0.01 eV of Gaussian smearing. The meta-GGA r²SCAN and the screened hybrid HSE06 each relaxed all the atoms, at a fixed lattice. The learned potential PET-MAD, which knows no charge, relaxed 86 starts near this site and proposed 32 forms. Rough neutral single points, and then the relaxed states' orbitals, suggested which charges could be stable with the Fermi level between about -0.2 and 3.5 eV on HSE06's scale below. No charge past ±4 was tried, nor past ±2 in a cell that differs from the clean one only by an O atom or an added H. r²SCAN relaxed the likeliest forms, and some that were built by rule, with the charge +4, +3, +2, +1, 0, −1, −2 or −3. In each charge that it held, it also relaxed any new form among the lowest two that another learned potential found from those forms and 32 or more distortions. That search had two rounds, whose starts and forms are counted together, repeats included. The second had more and other distortions, and handed up to twice as many forms to r²SCAN. HSE06 relaxed the lowest of them and further starts, with the charge +4, +3, +2, +1, 0, −1, −2 or −3. Each charge's lowest state was then solved again, in every functional, with a free spin and a search for lower electronic states. A charge counts only if it stays at the defect. Its periodic images are removed by this study's own solution of Komsa and Pasquarello's model, with a Gaussian charge and a fitted dipole between layers of calculated permittivity, lined up at the far atoms. As a check, HSE06 relaxed each state again in a cell of twice the area, without that search. A layer's band edges are calculated apart, in the same functional on a k-mesh, and lined up by the potential at its inner atoms. They are the bulk material's, and lack a thin layer's confinement, though a monolayer's are those of the lone sheet. A crystal's have r²SCAN's shift from spin–orbit coupling, which nothing else has, and a glass's lie in the tails of its bands. No energy has vibrations or temperature.", "known_errors": "Against 10 measured levels of dangling bonds at Si and SiC under SiO₂, HSE06 was 0.58 eV off on average (28% of the gap). That failed our check, as it did no better between like cases than predicting no change. On Si its +1/0 levels were on average 0.31 eV too low (28%), and its 0/−1 levels 0.13 eV too high (12%). On SiC those of a C adatom over a second-layer C, which may not be the measured centre, were 2.01 eV too high (62%). On the hollow site, which was tried afterwards, its +1/0 level was 0.43 eV too low (13%), and its 0/−1 level 0.92 eV too high (28%). Against 46 measured levels of main-group defects in bulk crystals, placed in the middle of such stacks' channels, HSE06 gave a value for 43, and was 0.13 eV off on average (7% of the gap). That missed our marks, but beat predicting no change between like cases. Against 24 measured levels of transition metals placed likewise, HSE06 was 0.18 eV off on average (13% of the gap). That passed our check. Against 9 measured levels in insulators, which are less surely assigned, HSE06 gave a value for 7, and was 0.54 eV off on average (8% of the insulator's calculated gap), mostly too low. That missed our marks, but beat predicting no change between like cases. Against 36 measured valence offsets at insulators, HSE06 was 0.73 eV off on average (36% of their size), mostly too low. That missed our marks, but beat predicting no change between like cases. HSE06's isotropic hyperfine couplings were a median of 22% from 9 measured ones. That missed our marks, but beat predicting no change between like cases. A 4×4 k-mesh moved r²SCAN's formation energies of seven defects by up to 0.03 eV (about 1%) in a stack on Si that is 12 Å wide, and a Si vacancy's by 0.18 eV (about 5%) in one of 11 Å. The search for forms had one round unless the method says two, and it can miss a lower one, above all in a glass. After one round, a harder search put some charge over 0.1 eV lower in r²SCAN in 18 of 70 random defects, by 0.55 eV on average (19% of those formation energies) and up to 1.3. After two, a third round did so in 8 of 50 others, by 0.47 eV on average (23% of those formation energies) and up to 1.0. A state with fewer than two unpaired electrons had our DFT code's light search for lower electronic states, and its standard one lowered none of 180 such states. In 139 defects, VASP's r²SCAN levels on the same structures differed by 0.02 eV on average (0.8% of the first layer's HSE06 gap).", "notes": ["In HSE06's charge +3 and +2 a neighbouring N has moved into the vacant site and left its own, which makes another defect. So a level between such a charge and another joins two different defects.", "HSE06's charge +1 has opposed spins, and is a broken-symmetry state."], "conventions": "Edges, levels and orbitals count from each functional's own valence edge of GaN, where that layer comes nearest to the defect. A formation energy has the Fermi level there, and exchanges atoms with α-Ga. A solid element has its r²SCAN structure, a dense k-mesh, and no spin unless it's Cr, Mn, Fe, Co or Ni. A hybrid's energy for a metal is a doubtful zero, as the program often warned there of an unstable state, and its search lowered Co and Ni by 0.1 to 0.3 eV an atom. Atoms keep their numbers in the clean stack. The near atoms' places count from the defect's centre, with z across the layers. Each is at its periodic image nearest that, so a bond may cross the cell's edge. An IAO charge is an atom's charge in our DFT code's intrinsic atomic orbitals. A distortion includes any shift of whole layers against each other, which so small a cell can exaggerate.", "the_site_in_the_clean_stack_in_HSE06": {"atoms": [{"atom": "Ga74", "bonds_angstrom": ["N 1.934", "N 1.937", "N 1.951", "N 1.957"], "bond_angles_degrees": [108.5, 109.0, 109.2, 109.5, 109.9, 110.8], "iao_charge": 0.85}], "distances_between_its_neighbours_angstrom": [3.15, 3.16, 3.16, 3.19, 3.19, 3.2]}, "band_edges_eV": {"HSE06": {"GaN": {"valence": 0.0, "conduction": 3.21}, "amorphous SiO₂": {"valence": -1.27, "conduction": 6.2}}, "HISS": {"GaN": {"valence": 0.0, "conduction": 4.06}, "amorphous SiO₂": {"valence": -1.5, "conduction": 7.05}}, "TASK": {"GaN": {"valence": 0.0, "conduction": 3.11}, "amorphous SiO₂": {"valence": -1.08, "conduction": 7.41}}, "r²SCAN": {"GaN": {"valence": 0.0, "conduction": 2.36}, "amorphous SiO₂": {"valence": -0.99, "conduction": 5.37}}, "G₀W₀ from HSE06, in the bulk crystal, on HSE06's scale, with no like correction to the defect's levels": {"known_error": "G₀W₀'s edges aren't shown to be better than the hybrids'. It has no vertex terms or vibrations, its gap of Si is 1.41 eV, or 26% over the 1.12 measured at room temperature, and a start from r²SCAN made seven crystals' gaps 6 to 15% narrower.", "GaN": {"valence": -0.8, "conduction": 3.11}}}, "lowest held charges as the Fermi level rises through the gap of GaN": {"HSE06": ["+3", "+2", "0", "−1", "−2", "−3"], "HISS": ["+3", "+1", "0", "−1", "−2", "−3"], "TASK": ["+1", "0", "−1", "−2", "−3"], "r²SCAN": ["+3", "+2", "0", "−1", "−2", "−3"]}, "charge_transition_levels": [{"charges": "+3/+2", "eV": {"HSE06": 0.61, "HISS": 1.06, "TASK": 0.16, "r²SCAN": 0.05}, "against GaN": {"in the gap": ["HSE06", "HISS", "TASK", "r²SCAN"]}, "in_HSE06": {"both_charges_can_be_the_lowest": true, "mass_weighted_distortion_angstrom_root_u": 13.0, "note": "The two charges differ in their bonds, so the distortion and any relaxation energy include that rebonding, which may have a barrier.", "from the edges of GaN, eV": {"over_valence": 0.61, "under_conduction": 2.6}, "from the edges of amorphous SiO₂, eV": {"over_valence": 1.88, "under_conduction": 5.59}, "at the fixed atoms of charge +3": {"vertical_level_eV": 1.94, "relaxation_energy_eV": 1.32}, "at the fixed atoms of charge +2": {"vertical_level_eV": -0.36, "relaxation_energy_eV": 0.97}, "eV in a cell of twice the area": 0.55}}, {"charges": "+2/+1", "eV": {"HSE06": 1.13, "HISS": 0.68, "TASK": -0.32, "r²SCAN": 0.1}, "against GaN": {"in the gap": ["HSE06", "HISS", "r²SCAN"], "under the valence edge": ["TASK"]}, "in_HSE06": {"both_charges_can_be_the_lowest": false, "mass_weighted_distortion_angstrom_root_u": 12.5, "note": "The two charges differ in their bonds, so the distortion and any relaxation energy include that rebonding, which may have a barrier.", "from the edges of GaN, eV": {"over_valence": 1.13, "under_conduction": 2.09}, "from the edges of amorphous SiO₂, eV": {"over_valence": 2.4, "under_conduction": 5.08}, "at the fixed atoms of charge +2": {"vertical_level_eV": 1.92, "relaxation_energy_eV": 0.79}, "eV in a cell of twice the area": 1.13}}, {"charges": "+2/0", "eV": {"HSE06": 0.92, "HISS": 1.05, "TASK": -0.12, "r²SCAN": 0.08}, "against GaN": {"in the gap": ["HSE06", "HISS", "r²SCAN"], "under the valence edge": ["TASK"]}, "in_HSE06": {"both_charges_can_be_the_lowest": true, "mass_weighted_distortion_angstrom_root_u": 11.9, "note": "The two charges differ in their bonds, so the distortion and any relaxation energy include that rebonding, which may have a barrier.", "from the edges of GaN, eV": {"over_valence": 0.92, "under_conduction": 2.29}, "from the edges of amorphous SiO₂, eV": {"over_valence": 2.19, "under_conduction": 5.28}, "eV in a cell of twice the area": 0.92}}, {"charges": "+1/0", "eV": {"HSE06": 0.72, "HISS": 1.42, "TASK": 0.08, "r²SCAN": 0.06}, "against GaN": {"in the gap": ["HSE06", "HISS", "TASK", "r²SCAN"]}, "in_HSE06": {"both_charges_can_be_the_lowest": false, "mass_weighted_distortion_angstrom_root_u": 1.8, "from the edges of GaN, eV": {"over_valence": 0.72, "under_conduction": 2.49}, "from the edges of amorphous SiO₂, eV": {"over_valence": 1.99, "under_conduction": 5.49}, "at the fixed atoms of charge +1": {"vertical_level_eV": 1.08, "relaxation_energy_eV": 0.36}, "at the fixed atoms of charge 0": {"vertical_level_eV": 0.36, "relaxation_energy_eV": 0.35}, "eV in a cell of twice the area": 0.72}}, {"charges": "0/−1", "eV": {"HSE06": 1.41, "HISS": 1.66, "TASK": 0.92, "r²SCAN": 0.97}, "against GaN": {"in the gap": ["HSE06", "HISS", "TASK", "r²SCAN"]}, "in_HSE06": {"both_charges_can_be_the_lowest": true, "mass_weighted_distortion_angstrom_root_u": 2.0, "from the edges of GaN, eV": {"over_valence": 1.41, "under_conduction": 1.8}, "from the edges of amorphous SiO₂, eV": {"over_valence": 2.68, "under_conduction": 4.79}, "at the fixed atoms of charge 0": {"vertical_level_eV": 2.01, "relaxation_energy_eV": 0.6}, "at the fixed atoms of charge −1": {"vertical_level_eV": 0.93, "relaxation_energy_eV": 0.48}, "eV in a cell of twice the area": 1.41}}, {"charges": "−1/−2", "eV": {"HSE06": 1.95, "HISS": 2.43, "TASK": 1.43, "r²SCAN": 1.46}, "against GaN": {"in the gap": ["HSE06", "HISS", "TASK", "r²SCAN"]}, "in_HSE06": {"both_charges_can_be_the_lowest": true, "mass_weighted_distortion_angstrom_root_u": 1.9, "from the edges of GaN, eV": {"over_valence": 1.95, "under_conduction": 1.27}, "from the edges of amorphous SiO₂, eV": {"over_valence": 3.22, "under_conduction": 4.26}, "at the fixed atoms of charge −1": {"vertical_level_eV": 2.53, "relaxation_energy_eV": 0.58}, "at the fixed atoms of charge −2": {"vertical_level_eV": 1.39, "relaxation_energy_eV": 0.55}, "eV in a cell of twice the area": 1.94}}, {"charges": "−2/−3", "eV": {"HSE06": 2.41, "HISS": 2.9, "TASK": 1.93, "r²SCAN": 1.93}, "against GaN": {"in the gap": ["HSE06", "HISS", "TASK", "r²SCAN"]}, "in_HSE06": {"both_charges_can_be_the_lowest": true, "mass_weighted_distortion_angstrom_root_u": 1.8, "from the edges of GaN, eV": {"over_valence": 2.41, "under_conduction": 0.8}, "from the edges of amorphous SiO₂, eV": {"over_valence": 3.68, "under_conduction": 3.79}, "at the fixed atoms of charge −2": {"vertical_level_eV": 3.06, "relaxation_energy_eV": 0.65}, "at the fixed atoms of charge −3": {"vertical_level_eV": 1.86, "relaxation_energy_eV": 0.55}, "eV in a cell of twice the area": 2.37}}], "U = E(q+1) + E(q−1) − 2E(q), in eV, by q": {"+2": {"HSE06": 0.51, "HISS": -0.38, "TASK": -0.48, "r²SCAN": 0.05}, "+1": {"HSE06": -0.41, "HISS": 0.74, "TASK": 0.4, "r²SCAN": -0.03}, "0": {"HSE06": 0.69, "HISS": 0.24, "TASK": 0.84, "r²SCAN": 0.91}, "−1": {"HSE06": 0.54, "HISS": 0.77, "TASK": 0.51, "r²SCAN": 0.49}, "−2": {"HSE06": 0.47, "HISS": 0.47, "TASK": 0.5, "r²SCAN": 0.47}}, "charge_states": [{"charge": "+3", "formation_energy_eV": {"HSE06": 5.4, "HISS": 5.04, "r²SCAN": 7.22}, "in_HSE06": {"net_spin_moment_mu_B": 0, "atoms": [{"atom": "N83", "bonds_angstrom": {"N76": 1.518, "Ga81": 2.022, "Ga97": 2.066, "Ga65": 2.082}, "bond_angles_degrees": [99.3, 102.1, 102.2, 116.3, 116.8, 117.3], "iao_charge": -0.54, "iao_charge_in_the_clean_stack": -0.86}, {"atom": "N62", "bonds_angstrom": {"N76": 1.525, "Ga61": 2.032, "Ga42": 2.039, "Ga33": 2.13}, "bond_angles_degrees": [96.6, 100.3, 102.1, 116.5, 118.2, 119.4], "iao_charge": -0.55, "iao_charge_in_the_clean_stack": -0.86}, {"atom": "N92", "bonds_angstrom": {"N76": 1.539, "Ga90": 2.011, "Ga73": 2.08, "Ga109": 2.103}, "bond_angles_degrees": [97.4, 102.2, 102.6, 116.5, 117.2, 117.9], "iao_charge": -0.55, "iao_charge_in_the_clean_stack": -0.85}, {"atom": "N76", "bonds_angstrom": {"N83": 1.518, "N62": 1.525, "N92": 1.539}, "bond_angles_degrees": [110.3, 110.8, 111.2], "iao_charge": 0.03, "iao_charge_in_the_clean_stack": -0.85}, {"atom": "Ga63", "bonds_angstrom": {"N35": 1.858, "N44": 1.86, "N64": 1.864}, "bond_angles_degrees": [118.1, 118.5, 118.8], "iao_charge": 0.89, "iao_charge_in_the_clean_stack": 0.85}, {"atom": "Ga85", "bonds_angstrom": {"N98": 1.854, "N67": 1.866, "N87": 1.866}, "bond_angles_degrees": [116.1, 117.3, 120.2], "iao_charge": 0.89, "iao_charge_in_the_clean_stack": 0.85}, {"atom": "Ga94", "bonds_angstrom": {"N110": 1.852, "N75": 1.862, "N96": 1.865}, "bond_angles_degrees": [117.1, 118.2, 119.1], "iao_charge": 0.9, "iao_charge_in_the_clean_stack": 0.85}], "distances_across_the_defect_angstrom": {"N83–N76": 1.52, "N62–N76": 1.52, "N92–N76": 1.54, "N83–N62": 2.5, "N83–N92": 2.51, "N62–N92": 2.53}, "new_bonds_angstrom": {"N62–N76": 1.52, "N76–N83": 1.52, "N76–N92": 1.54}, "broken_bonds_angstrom": {"Ga63–N76": 3.7, "N76–Ga85": 3.6, "N76–Ga94": 3.62}, "largest_move_of_a_host_atom_angstrom": {"within 5 Å": 2.12, "beyond": 0.12}, "localised_orbitals": [{"eV": -0.88, "spin": "both", "filling": 1.0, "share_on_the_near_atoms": 0.57, "largest_shares": {"N76": 0.2, "N62": 0.08, "N83": 0.08, "N92": 0.08}}, {"eV": 1.77, "spin": "both", "filling": 0.0, "share_on_the_near_atoms": 0.55, "largest_shares": {"Ga85": 0.17, "Ga94": 0.16, "Ga63": 0.14, "N76": 0.06}}], "included_correction_for_periodic_images_eV": 0.74, "near_atoms_angstrom": {"N76": [0.0, -0.17, 0.02], "N62": [0.01, -0.64, -1.43], "N83": [1.25, -0.64, 0.74], "N92": [-1.26, -0.64, 0.76], "Ga42": [-1.54, -0.01, -2.6], "Ga65": [3.07, 0.0, -0.04], "Ga97": [1.49, -0.01, 2.69], "Ga73": [-3.09, -0.01, 0.01], "Ga109": [-1.53, -0.01, 2.74], "Ga33": [1.57, -0.01, -2.74], "Ga90": [-1.52, -2.63, 0.89], "Ga81": [1.53, -2.63, 0.9], "Ga61": [0.02, -2.64, -1.79], "N80": [0.01, -3.36, -0.01], "Ga85": [1.87, 2.71, 1.1], "Ga94": [-1.9, 2.71, 1.12], "Ga63": [0.01, 2.72, -2.3], "N67": [3.13, 1.95, -0.06], "N98": [1.55, 1.95, 2.75], "N75": [-3.16, 1.95, -0.01], "N110": [-1.58, 1.94, 2.77], "N44": [-1.6, 1.93, -2.8], "N35": [1.59, 1.94, -2.89], "N64": [0.02, 4.53, -1.86], "N96": [-1.58, 4.54, 0.93], "N87": [1.61, 4.56, 0.98]}}, "change of HSE06's formation energy in a cell of twice the area, eV": 0.06, "higher_forms_without_the_electronic_search": {"HSE06": [{"eV_higher": 0.09, "net_spin_moment_mu_B": 0, "new_bonds_angstrom": {"N62–N92": 1.38, "N76–N92": 1.29, "N83–N92": 1.39}, "broken_bonds_angstrom": {"Ga73–N92": 3.73, "N76–Ga94": 2.9, "Ga90–N92": 3.77, "N92–Ga109": 3.85}}], "r²SCAN": [{"eV_higher": 0.07, "net_spin_moment_mu_B": 0, "new_bonds_angstrom": {"N62–N76": 1.62, "N62–N83": 1.54, "N62–N92": 1.55}, "broken_bonds_angstrom": {"Ga33–N62": 3.7, "Ga42–N62": 3.47, "Ga61–N62": 3.67}}, {"eV_higher": 0.18, "net_spin_moment_mu_B": 0, "new_bonds_angstrom": {"N62–N83": 1.53, "N76–N83": 1.6, "N83–N92": 1.57}, "broken_bonds_angstrom": {"Ga65–N83": 3.55, "Ga81–N83": 3.63, "N83–Ga97": 3.57}}, {"eV_higher": 0.23, "net_spin_moment_mu_B": 0, "new_bonds_angstrom": {"N83–N92": 1.18}, "broken_bonds_angstrom": {"Ga65–N83": 3.75, "Ga81–N83": 3.41, "N83–Ga97": 3.31, "Ga90–N92": 2.42}}, {"eV_higher": 0.36, "net_spin_moment_mu_B": 0, "new_bonds_angstrom": {"N62–N83": 1.39, "N76–N83": 1.32, "N83–N92": 1.4}, "broken_bonds_angstrom": {"Ga65–N83": 3.65, "N76–Ga85": 2.73, "Ga81–N83": 3.72, "N83–Ga97": 3.7}}]}}, {"charge": "+2", "formation_energy_eV": {"HSE06": 6.01, "HISS": 6.09, "r²SCAN": 7.27}, "in_HSE06": {"net_spin_moment_mu_B": 1, "atoms": [{"atom": "N83", "bonds_angstrom": {"N92": 1.427, "Ga65": 2.053, "Ga97": 2.119, "Ga81": 2.161}, "bond_angles_degrees": [96.6, 102.6, 104.2, 106.3, 121.8, 122.6], "iao_charge": -0.54, "iao_charge_in_the_clean_stack": -0.86}, {"atom": "N62", "bonds_angstrom": {"N92": 1.42, "Ga42": 2.072, "Ga33": 2.086, "Ga61": 2.173}, "bond_angles_degrees": [97.0, 101.6, 102.3, 109.7, 119.8, 123.2], "iao_charge": -0.53, "iao_charge_in_the_clean_stack": -0.86}, {"atom": "N92", "bonds_angstrom": {"N62": 1.42, "N76": 1.426, "N83": 1.427}, "bond_angles_degrees": [117.9, 118.3, 118.7], "iao_charge": 0.27, "iao_charge_in_the_clean_stack": -0.85}, {"atom": "N76", "bonds_angstrom": {"N92": 1.426, "Ga85": 2.057, "Ga63": 2.073, "Ga94": 2.289}, "bond_angles_degrees": [97.1, 100.5, 104.2, 113.2, 113.8, 125.0], "iao_charge": -0.53, "iao_charge_in_the_clean_stack": -0.85}, {"atom": "Ga73", "bonds_angstrom": {"N56": 1.938, "N91": 1.942, "N75": 1.98}, "bond_angles_degrees": [102.3, 108.4, 108.5], "iao_charge": 0.63, "iao_charge_in_the_clean_stack": 0.85}, {"atom": "Ga90", "bonds_angstrom": {"N112": 1.916, "N79": 1.921, "N80": 1.964}, "bond_angles_degrees": [107.6, 108.2, 108.5], "iao_charge": 0.69, "iao_charge_in_the_clean_stack": 0.85}, {"atom": "Ga109", "bonds_angstrom": {"N123": 1.937, "N124": 1.939, "N110": 1.961}, "bond_angles_degrees": [104.2, 109.7, 110.4], "iao_charge": 0.66, "iao_charge_in_the_clean_stack": 0.85}], "distances_across_the_defect_angstrom": {"N62–N92": 1.42, "N92–N76": 1.43, "N83–N92": 1.43, "N62–N76": 2.44, "N83–N62": 2.44, "N83–N76": 2.46}, "new_bonds_angstrom": {"N62–N92": 1.42, "N76–N92": 1.43, "N83–N92": 1.43}, "broken_bonds_angstrom": {"Ga73–N92": 3.58, "Ga90–N92": 3.64, "N92–Ga109": 3.67}, "largest_move_of_a_host_atom_angstrom": {"within 5 Å": 2.47, "beyond": 0.17}, "hirshfeld_spins": {"N92": 0.42, "N76": 0.1, "N62": 0.1, "N83": 0.1}, "hyperfine_couplings_MHz": [{"atom": "N92", "isotope": "N-14", "isotropic": 65.3, "principal_values": [34.4, 34.4, 127.2]}, {"atom": "Ga65", "isotope": "Ga-69", "isotropic": 72.8, "principal_values": [60.6, 61.9, 95.9]}, {"atom": "Ga33", "isotope": "Ga-69", "isotropic": 68.0, "principal_values": [55.3, 56.3, 92.4]}, {"atom": "N76", "isotope": "N-14", "isotropic": 6.2, "principal_values": [0.0, 0.6, 18.0]}], "localised_orbitals": [{"eV": -0.51, "spin": "down", "filling": 1.0, "share_on_the_near_atoms": 0.45, "largest_shares": {"Ga73": 0.14, "Ga109": 0.13, "Ga90": 0.12, "N91": 0.05}}, {"eV": -0.22, "spin": "up", "filling": 1.0, "share_on_the_near_atoms": 0.63, "largest_shares": {"N92": 0.18, "N76": 0.09, "N62": 0.08, "N83": 0.08}}, {"eV": 1.74, "spin": "down", "filling": 0.0, "share_on_the_near_atoms": 0.81, "largest_shares": {"N92": 0.36, "N76": 0.09, "N62": 0.09, "N83": 0.09}}], "included_correction_for_periodic_images_eV": 0.36, "near_atoms_angstrom": {"N92": [0.41, 0.17, -0.26], "N83": [1.36, -0.43, 0.62], "N62": [0.17, -0.44, -1.51], "N76": [0.17, 1.57, -0.14], "Ga42": [-1.53, 0.05, -2.59], "Ga97": [1.45, 0.06, 2.68], "Ga81": [1.51, -2.58, 0.87], "Ga94": [-1.62, 2.5, 0.95], "Ga73": [-3.13, -0.09, 0.17], "Ga61": [0.05, -2.59, -1.78], "Ga85": [1.64, 2.57, 0.9], "Ga90": [-1.67, -2.55, 0.97], "N80": [-0.08, -3.21, 0.03], "Ga65": [3.22, 0.07, -0.1], "Ga109": [-1.72, -0.07, 2.73], "Ga63": [0.07, 2.56, -1.95], "Ga33": [1.7, 0.06, -2.85], "N56": [-3.09, -0.65, -1.68], "N124": [-0.09, -0.65, 3.61], "N75": [-3.15, 1.89, 0.01], "N110": [-1.61, 1.88, 2.75], "N112": [-1.64, -3.25, 2.75], "N79": [-3.21, -3.26, 0.06], "N91": [-4.81, -0.66, 0.95], "N123": [-3.27, -0.65, 3.73]}}, "change of HSE06's formation energy in a cell of twice the area, eV": 0.0, "higher_forms_without_the_electronic_search": {"HSE06": [{"eV_higher": 0.38, "net_spin_moment_mu_B": 1, "new_bonds_angstrom": {"N62–N92": 1.34, "N83–N92": 1.35}, "broken_bonds_angstrom": {"Ga73–N92": 3.54, "Ga90–N92": 3.28, "N92–Ga109": 3.64}}], "r²SCAN": [{"eV_higher": 0.15, "net_spin_moment_mu_B": 1, "new_bonds_angstrom": {"N62–N92": 1.39, "N83–N92": 1.4}, "broken_bonds_angstrom": {"Ga73–N92": 3.49, "Ga90–N92": 3.28, "N92–Ga109": 3.59}}, {"eV_higher": 0.25, "net_spin_moment_mu_B": 1, "new_bonds_angstrom": {"N62–N76": 1.44, "N62–N83": 1.45, "N62–N92": 1.45}, "broken_bonds_angstrom": {"Ga33–N62": 3.65, "Ga42–N62": 3.48, "Ga61–N62": 3.62}}, {"eV_higher": 0.28, "net_spin_moment_mu_B": 1, "new_bonds_angstrom": {"N62–N76": 1.54, "N76–N83": 1.53, "N76–N92": 1.57}, "broken_bonds_angstrom": {"Ga63–N76": 3.49, "N76–Ga85": 3.38, "N76–Ga94": 3.41}}, {"eV_higher": 0.34, "net_spin_moment_mu_B": 1, "new_bonds_angstrom": {"N62–N83": 1.44, "N76–N83": 1.45, "N83–N92": 1.46}, "broken_bonds_angstrom": {"Ga65–N83": 3.5, "Ga81–N83": 3.57, "N83–Ga97": 3.52}}, {"eV_higher": 0.55, "net_spin_moment_mu_B": 1, "new_bonds_angstrom": {"N83–N92": 1.24}, "broken_bonds_angstrom": {"Ga65–N83": 3.39, "Ga73–N92": 3.31}}]}}, {"charge": "+1", "formation_energy_eV": {"HSE06": 7.14, "HISS": 6.77, "r²SCAN": 7.37}, "in_HSE06": {"net_spin_moment_mu_B": 0, "atoms": [{"atom": "N83", "bonds_angstrom": {"Ga97": 1.935, "Ga65": 1.939, "Ga81": 1.948}, "bond_angles_degrees": [114.6, 114.8, 116.4], "iao_charge": -0.58, "iao_charge_in_the_clean_stack": -0.86}, {"atom": "N62", "bonds_angstrom": {"Ga42": 1.923, "Ga33": 1.938, "Ga61": 1.949}, "bond_angles_degrees": [114.3, 114.8, 114.9], "iao_charge": -0.58, "iao_charge_in_the_clean_stack": -0.86}, {"atom": "N92", "bonds_angstrom": {"Ga73": 1.931, "Ga109": 1.937, "Ga90": 1.949}, "bond_angles_degrees": [114.9, 115.8, 116.6], "iao_charge": -0.58, "iao_charge_in_the_clean_stack": -0.85}, {"atom": "N76", "bonds_angstrom": {"Ga85": 1.946, "Ga94": 1.949, "Ga63": 1.953}, "bond_angles_degrees": [113.4, 116.7, 118.3], "iao_charge": -0.58, "iao_charge_in_the_clean_stack": -0.85}], "distances_across_the_defect_angstrom": {"N83–N62": 3.53, "N83–N92": 3.56, "N62–N76": 3.56, "N83–N76": 3.58, "N92–N76": 3.63, "N62–N92": 3.64}, "largest_move_of_a_host_atom_angstrom": {"within 5 Å": 0.27, "beyond": 0.05}, "hirshfeld_spins": {"N92": -0.76, "N83": 0.76, "N76": 0.75, "N62": -0.75}, "localised_orbitals": [{"eV": 1.26, "spin": "down", "filling": 0.0, "share_on_the_near_atoms": 0.81, "largest_shares": {"N76": 0.4, "N83": 0.28}}, {"eV": 1.31, "spin": "up", "filling": 0.0, "share_on_the_near_atoms": 0.82, "largest_shares": {"N92": 0.44, "N62": 0.26}}, {"eV": 1.75, "spin": "up", "filling": 0.0, "share_on_the_near_atoms": 0.82, "largest_shares": {"N62": 0.45, "N92": 0.27}}], "included_correction_for_periodic_images_eV": 0.09, "near_atoms_angstrom": {"N83": [1.75, -0.71, 1.02], "N62": [0.03, -0.72, -2.06], "N76": [-0.01, 2.22, -0.05], "N92": [-1.8, -0.72, 1.09], "Ga42": [-1.61, 0.02, -2.72], "Ga65": [3.18, 0.03, -0.06], "Ga97": [1.54, 0.03, 2.8], "Ga85": [1.62, 2.61, 0.94], "Ga94": [-1.63, 2.6, 0.95], "Ga90": [-1.58, -2.65, 0.92], "Ga73": [-3.22, 0.03, 0.01], "Ga81": [1.59, -2.65, 0.92], "N80": [0.01, -3.23, -0.02], "Ga61": [0.03, -2.66, -1.87], "Ga63": [0.01, 2.6, -1.97], "Ga109": [-1.61, 0.03, 2.86], "Ga33": [1.63, 0.02, -2.87]}}, "change of HSE06's formation energy in a cell of twice the area, eV": 0.0, "higher_forms_without_the_electronic_search": {"r²SCAN": [{"eV_higher": 0.29, "net_spin_moment_mu_B": 0, "new_bonds_angstrom": {"N62–N92": 1.52, "N76–N92": 1.62, "N83–N92": 1.53}, "broken_bonds_angstrom": {"Ga73–N92": 3.31, "Ga90–N92": 3.37, "N92–Ga109": 3.4}}, {"eV_higher": 0.46, "net_spin_moment_mu_B": 0, "new_bonds_angstrom": {"N62–N76": 1.54, "N76–N83": 1.54, "N76–N92": 1.58}, "broken_bonds_angstrom": {"Ga63–N76": 3.34, "N76–Ga85": 3.26, "N76–Ga94": 3.29}}, {"eV_higher": 0.56, "net_spin_moment_mu_B": 0, "new_bonds_angstrom": {"N62–N76": 1.61, "N62–N83": 1.54, "N62–N92": 1.55}, "broken_bonds_angstrom": {"Ga33–N62": 3.41, "Ga42–N62": 3.24, "Ga61–N62": 3.38}}, {"eV_higher": 0.65, "net_spin_moment_mu_B": 0, "new_bonds_angstrom": {"N62–N83": 1.53, "N76–N83": 1.6, "N83–N92": 1.57}, "broken_bonds_angstrom": {"Ga65–N83": 3.27, "Ga81–N83": 3.35, "N83–Ga97": 3.28}}, {"eV_higher": 0.82, "net_spin_moment_mu_B": 0, "new_bonds_angstrom": {"N83–N92": 1.24}, "broken_bonds_angstrom": {"Ga65–N83": 3.39, "Ga73–N92": 3.31}}, {"eV_higher": 1.39, "net_spin_moment_mu_B": 0}, {"eV_higher": 1.61, "net_spin_moment_mu_B": 0, "new_bonds_angstrom": {"N30–N62": 1.65}, "broken_bonds_angstrom": {"Ga6–N30": 2.57}}, {"eV_higher": 2.85, "net_spin_moment_mu_B": 4, "new_bonds_angstrom": {"N62–N92": 1.41, "N83–N92": 1.41}, "broken_bonds_angstrom": {"Ga73–N92": 3.67, "Ga90–N92": 3.42, "N92–Ga109": 3.76}}]}}, {"charge": "0", "formation_energy_eV": {"HSE06": 7.85, "HISS": 8.19, "r²SCAN": 7.43}, "in_HSE06": {"net_spin_moment_mu_B": 3, "atoms": [{"atom": "N83", "bonds_angstrom": {"Ga97": 1.91, "Ga65": 1.916, "Ga81": 1.925}, "bond_angles_degrees": [113.5, 113.6, 114.9], "iao_charge": -0.67, "iao_charge_in_the_clean_stack": -0.86}, {"atom": "N62", "bonds_angstrom": {"Ga42": 1.908, "Ga33": 1.922, "Ga61": 1.932}, "bond_angles_degrees": [113.5, 114.0, 114.5], "iao_charge": -0.64, "iao_charge_in_the_clean_stack": -0.86}, {"atom": "N92", "bonds_angstrom": {"Ga73": 1.91, "Ga109": 1.913, "Ga90": 1.925}, "bond_angles_degrees": [113.9, 114.5, 115.5], "iao_charge": -0.67, "iao_charge_in_the_clean_stack": -0.85}, {"atom": "N76", "bonds_angstrom": {"Ga85": 1.921, "Ga94": 1.923, "Ga63": 1.927}, "bond_angles_degrees": [112.7, 115.6, 116.8], "iao_charge": -0.67, "iao_charge_in_the_clean_stack": -0.85}], "distances_across_the_defect_angstrom": {"N83–N62": 3.42, "N83–N92": 3.44, "N83–N76": 3.46, "N62–N76": 3.46, "N92–N76": 3.51, "N62–N92": 3.54}, "largest_move_of_a_host_atom_angstrom": {"within 5 Å": 0.2, "beyond": 0.03}, "hirshfeld_spins": {"N62": 0.65, "N92": 0.59, "N76": 0.59, "N83": 0.59}, "hyperfine_couplings_MHz": [{"atom": "N62", "isotope": "N-14", "isotropic": 13.2, "principal_values": [1.9, 2.0, 35.8]}, {"atom": "N83", "isotope": "N-14", "isotropic": 13.5, "principal_values": [3.1, 3.2, 34.1]}, {"atom": "N92", "isotope": "N-14", "isotropic": 12.8, "principal_values": [2.5, 2.5, 33.6]}, {"atom": "N76", "isotope": "N-14", "isotropic": 12.9, "principal_values": [2.6, 2.6, 33.5]}], "localised_orbitals": [{"eV": 0.51, "spin": "down", "filling": 1.0, "share_on_the_near_atoms": 0.78, "largest_shares": {"N83": 0.19, "N76": 0.18, "N92": 0.18, "N62": 0.13}}, {"eV": 1.81, "spin": "down", "filling": 0.0, "share_on_the_near_atoms": 0.82, "largest_shares": {"N92": 0.37, "N76": 0.28, "N83": 0.06}}, {"eV": 1.9, "spin": "down", "filling": 0.0, "share_on_the_near_atoms": 0.82, "largest_shares": {"N83": 0.27, "N76": 0.23, "N92": 0.15, "N62": 0.09}}, {"eV": 2.04, "spin": "down", "filling": 0.0, "share_on_the_near_atoms": 0.83, "largest_shares": {"N62": 0.48, "N83": 0.21}}], "included_correction_for_periodic_images_eV": 0.0, "near_atoms_angstrom": {"N83": [1.7, -0.7, 0.99], "N62": [0.03, -0.72, -2.01], "N76": [-0.01, 2.14, -0.05], "N92": [-1.74, -0.71, 1.05], "Ga42": [-1.59, 0.01, -2.7], "Ga65": [3.15, 0.01, -0.05], "Ga97": [1.54, 0.01, 2.75], "Ga94": [-1.61, 2.57, 0.93], "Ga85": [1.59, 2.58, 0.92], "Ga81": [1.57, -2.62, 0.91], "Ga73": [-3.18, 0.01, 0.02], "Ga90": [-1.57, -2.62, 0.92], "Ga63": [0.01, 2.57, -1.92], "Ga61": [0.03, -2.64, -1.84], "Ga109": [-1.6, 0.01, 2.82], "Ga33": [1.61, 0.0, -2.84], "N80": [0.01, -3.26, -0.01]}}, "change of HSE06's formation energy in a cell of twice the area, eV": 0.0, "higher_forms_without_the_electronic_search": {"HSE06": [{"eV_higher": 0.04, "net_spin_moment_mu_B": 1}], "r²SCAN": [{"eV_higher": 0.13, "net_spin_moment_mu_B": 1}, {"eV_higher": 1.43, "net_spin_moment_mu_B": 1, "new_bonds_angstrom": {"N62–N76": 1.46, "N76–N83": 1.46}, "broken_bonds_angstrom": {"Ga63–N76": 3.06, "N76–Ga85": 3.01, "N76–Ga94": 3.52}}]}}, {"charge": "−1", "formation_energy_eV": {"HSE06": 9.26, "HISS": 9.85, "r²SCAN": 8.4}, "in_HSE06": {"net_spin_moment_mu_B": 2, "atoms": [{"atom": "N83", "bonds_angstrom": {"Ga97": 1.918, "Ga65": 1.923, "Ga81": 1.938}, "bond_angles_degrees": [115.2, 116.1, 116.1], "iao_charge": -0.58, "iao_charge_in_the_clean_stack": -0.86}, {"atom": "N62", "bonds_angstrom": {"Ga42": 1.91, "Ga33": 1.923, "Ga61": 1.94}, "bond_angles_degrees": [114.4, 115.5, 116.8], "iao_charge": -0.58, "iao_charge_in_the_clean_stack": -0.86}, {"atom": "N92", "bonds_angstrom": {"Ga73": 1.858, "Ga109": 1.858, "Ga90": 1.863}, "bond_angles_degrees": [112.1, 112.9, 114.5], "iao_charge": -0.9, "iao_charge_in_the_clean_stack": -0.85}, {"atom": "N76", "bonds_angstrom": {"Ga85": 1.863, "Ga63": 1.865, "Ga94": 1.878}, "bond_angles_degrees": [110.9, 114.6, 114.7], "iao_charge": -0.9, "iao_charge_in_the_clean_stack": -0.85}], "distances_across_the_defect_angstrom": {"N92–N76": 3.44, "N62–N76": 3.45, "N83–N92": 3.46, "N83–N76": 3.47, "N83–N62": 3.53, "N62–N92": 3.54}, "largest_move_of_a_host_atom_angstrom": {"within 5 Å": 0.26, "beyond": 0.06}, "hirshfeld_spins": {"N62": 0.74, "N83": 0.74}, "hyperfine_couplings_MHz": [{"atom": "N62", "isotope": "N-14", "isotropic": 19.2, "principal_values": [-0.2, -0.1, 57.9]}, {"atom": "N83", "isotope": "N-14", "isotropic": 19.3, "principal_values": [-0.1, 0.1, 57.9]}, {"atom": "N76", "isotope": "N-14", "isotropic": 4.2, "principal_values": [2.4, 2.7, 7.5]}, {"atom": "N92", "isotope": "N-14", "isotropic": 3.5, "principal_values": [1.9, 2.1, 6.4]}], "localised_orbitals": [{"eV": 0.54, "spin": "down", "filling": 1.0, "share_on_the_near_atoms": 0.71, "largest_shares": {"N76": 0.28, "N92": 0.25, "N83": 0.05}}, {"eV": 0.56, "spin": "up", "filling": 1.0, "share_on_the_near_atoms": 0.68, "largest_shares": {"N76": 0.32, "N92": 0.23}}, {"eV": 0.92, "spin": "up", "filling": 1.0, "share_on_the_near_atoms": 0.76, "largest_shares": {"N92": 0.38, "N76": 0.28}}, {"eV": 1.15, "spin": "down", "filling": 1.0, "share_on_the_near_atoms": 0.78, "largest_shares": {"N92": 0.36, "N76": 0.32}}, {"eV": 2.34, "spin": "down", "filling": 0.0, "share_on_the_near_atoms": 0.83, "largest_shares": {"N62": 0.35, "N83": 0.29, "N76": 0.05}}, {"eV": 2.69, "spin": "down", "filling": 0.0, "share_on_the_near_atoms": 0.83, "largest_shares": {"N83": 0.39, "N62": 0.33}}], "included_correction_for_periodic_images_eV": 0.09, "near_atoms_angstrom": {"N76": [0.02, 2.07, -0.06], "N92": [-1.7, -0.71, 1.02], "N83": [1.76, -0.73, 1.02], "N62": [0.04, -0.75, -2.06], "Ga94": [-1.54, 2.52, 0.89], "Ga42": [-1.6, 0.02, -2.68], "Ga85": [1.54, 2.57, 0.88], "Ga73": [-3.13, -0.02, 0.07], "Ga97": [1.53, 0.02, 2.76], "Ga90": [-1.59, -2.57, 0.93], "Ga65": [3.16, 0.03, -0.05], "Ga63": [0.01, 2.57, -1.85], "Ga109": [-1.61, -0.02, 2.75], "Ga81": [1.56, -2.66, 0.91], "Ga61": [0.02, -2.67, -1.83], "Ga33": [1.62, 0.02, -2.84], "N80": [0.0, -3.28, -0.01]}}, "change of HSE06's formation energy in a cell of twice the area, eV": 0.0, "higher_forms_without_the_electronic_search": {"r²SCAN": [{"eV_higher": 0.67, "net_spin_moment_mu_B": 0}, {"eV_higher": 1.74, "net_spin_moment_mu_B": 0, "new_bonds_angstrom": {"N30–N62": 1.6}, "broken_bonds_angstrom": {"N30–Ga42": 2.44}}, {"eV_higher": 2.35, "net_spin_moment_mu_B": 0, "new_bonds_angstrom": {"N62–Ga63": 2.12, "N64–N76": 1.68}, "broken_bonds_angstrom": {"Ga63–N64": 2.71}}]}}, {"charge": "−2", "formation_energy_eV": {"HSE06": 11.21, "HISS": 12.27, "r²SCAN": 9.86}, "in_HSE06": {"net_spin_moment_mu_B": 1, "atoms": [{"atom": "N83", "bonds_angstrom": {"Ga97": 1.911, "Ga65": 1.921, "Ga81": 1.936}, "bond_angles_degrees": [115.8, 116.3, 116.8], "iao_charge": -0.57, "iao_charge_in_the_clean_stack": -0.86}, {"atom": "N62", "bonds_angstrom": {"Ga33": 1.849, "Ga42": 1.852, "Ga61": 1.86}, "bond_angles_degrees": [111.2, 111.9, 114.6], "iao_charge": -0.91, "iao_charge_in_the_clean_stack": -0.86}, {"atom": "N92", "bonds_angstrom": {"Ga109": 1.839, "Ga73": 1.85, "Ga90": 1.858}, "bond_angles_degrees": [113.2, 113.7, 116.6], "iao_charge": -0.91, "iao_charge_in_the_clean_stack": -0.85}, {"atom": "N76", "bonds_angstrom": {"Ga85": 1.846, "Ga94": 1.858, "Ga63": 1.862}, "bond_angles_degrees": [112.9, 115.0, 115.7], "iao_charge": -0.91, "iao_charge_in_the_clean_stack": -0.85}], "distances_across_the_defect_angstrom": {"N62–N76": 3.42, "N83–N62": 3.42, "N83–N92": 3.5, "N92–N76": 3.5, "N62–N92": 3.5, "N83–N76": 3.51}, "largest_move_of_a_host_atom_angstrom": {"within 5 Å": 0.24, "beyond": 0.07}, "hirshfeld_spins": {"N83": 0.74}, "hyperfine_couplings_MHz": [{"atom": "N83", "isotope": "N-14", "isotropic": 40.0, "principal_values": [1.1, 1.2, 117.9]}, {"atom": "Ga97", "isotope": "Ga-69", "isotropic": -109.9, "principal_values": [-112.0, -111.4, -106.3]}, {"atom": "Ga81", "isotope": "Ga-69", "isotropic": -95.9, "principal_values": [-101.0, -97.2, -89.4]}, {"atom": "N115", "isotope": "N-14", "isotropic": 6.2, "principal_values": [4.3, 4.3, 10.0]}], "localised_orbitals": [{"eV": 1.46, "spin": "up", "filling": 1.0, "share_on_the_near_atoms": 0.78, "largest_shares": {"N92": 0.43, "N76": 0.15, "N62": 0.09}}, {"eV": 1.52, "spin": "up", "filling": 1.0, "share_on_the_near_atoms": 0.77, "largest_shares": {"N62": 0.38, "N76": 0.3}}, {"eV": 1.53, "spin": "down", "filling": 1.0, "share_on_the_near_atoms": 0.78, "largest_shares": {"N92": 0.42, "N76": 0.22}}, {"eV": 1.62, "spin": "down", "filling": 1.0, "share_on_the_near_atoms": 0.78, "largest_shares": {"N62": 0.43, "N76": 0.23}}, {"eV": 2.95, "spin": "down", "filling": 0.0, "share_on_the_near_atoms": 0.83, "largest_shares": {"N83": 0.68}}], "included_correction_for_periodic_images_eV": 0.37, "near_atoms_angstrom": {"N62": [0.07, -0.72, -1.95], "N76": [0.01, 2.11, -0.03], "N92": [-1.73, -0.73, 1.06], "N83": [1.76, -0.74, 1.02], "Ga42": [-1.5, -0.04, -2.65], "Ga94": [-1.54, 2.53, 0.89], "Ga73": [-3.12, -0.03, 0.05], "Ga85": [1.54, 2.57, 0.88], "Ga63": [0.02, 2.54, -1.84], "Ga97": [1.52, 0.02, 2.76], "Ga65": [3.15, 0.02, -0.07], "Ga90": [-1.58, -2.57, 0.92], "Ga61": [0.03, -2.58, -1.84], "Ga109": [-1.62, -0.02, 2.76], "Ga81": [1.55, -2.66, 0.89], "Ga33": [1.55, -0.03, -2.81], "N80": [-0.01, -3.29, -0.02]}}, "change of HSE06's formation energy in a cell of twice the area, eV": -0.01, "higher_forms_without_the_electronic_search": {"r²SCAN": [{"eV_higher": 0.07, "net_spin_moment_mu_B": 1}]}}, {"charge": "−3", "formation_energy_eV": {"HSE06": 13.62, "HISS": 15.17, "r²SCAN": 11.79}, "in_HSE06": {"net_spin_moment_mu_B": 0, "atoms": [{"atom": "N83", "bonds_angstrom": {"Ga97": 1.832, "Ga65": 1.841, "Ga81": 1.851}, "bond_angles_degrees": [114.2, 114.9, 115.1], "iao_charge": -0.91, "iao_charge_in_the_clean_stack": -0.86}, {"atom": "N62", "bonds_angstrom": {"Ga42": 1.835, "Ga33": 1.838, "Ga61": 1.852}, "bond_angles_degrees": [113.1, 114.1, 115.3], "iao_charge": -0.91, "iao_charge_in_the_clean_stack": -0.86}, {"atom": "N92", "bonds_angstrom": {"Ga109": 1.833, "Ga73": 1.838, "Ga90": 1.852}, "bond_angles_degrees": [114.7, 115.1, 116.8], "iao_charge": -0.92, "iao_charge_in_the_clean_stack": -0.85}, {"atom": "N76", "bonds_angstrom": {"Ga85": 1.846, "Ga94": 1.848, "Ga63": 1.849}, "bond_angles_degrees": [113.4, 115.8, 116.8], "iao_charge": -0.91, "iao_charge_in_the_clean_stack": -0.85}], "distances_across_the_defect_angstrom": {"N83–N62": 3.43, "N62–N76": 3.48, "N83–N92": 3.48, "N83–N76": 3.5, "N92–N76": 3.55, "N62–N92": 3.56}, "largest_move_of_a_host_atom_angstrom": {"within 5 Å": 0.24, "beyond": 0.07}, "localised_orbitals": [{"eV": 1.18, "spin": "both", "filling": 1.0, "share_on_the_near_atoms": 0.73, "largest_shares": {"N83": 0.17, "N92": 0.16, "N62": 0.16, "N76": 0.14}}, {"eV": 1.92, "spin": "both", "filling": 1.0, "share_on_the_near_atoms": 0.79, "largest_shares": {"N92": 0.4, "N76": 0.16, "N62": 0.08, "N83": 0.06}}, {"eV": 1.99, "spin": "both", "filling": 1.0, "share_on_the_near_atoms": 0.78, "largest_shares": {"N76": 0.34, "N62": 0.31}}, {"eV": 2.08, "spin": "both", "filling": 1.0, "share_on_the_near_atoms": 0.79, "largest_shares": {"N83": 0.44, "N62": 0.14, "N92": 0.09}}], "included_correction_for_periodic_images_eV": 0.83, "near_atoms_angstrom": {"N83": [1.71, -0.73, 1.0], "N62": [0.04, -0.74, -2.0], "N76": [0.0, 2.13, -0.05], "N92": [-1.77, -0.74, 1.07], "Ga42": [-1.52, -0.04, -2.67], "Ga65": [3.08, -0.03, -0.01], "Ga94": [-1.55, 2.53, 0.89], "Ga97": [1.55, -0.03, 2.68], "Ga85": [1.54, 2.54, 0.88], "Ga73": [-3.13, -0.03, 0.05], "Ga81": [1.56, -2.57, 0.9], "Ga63": [0.01, 2.55, -1.85], "Ga90": [-1.56, -2.58, 0.91], "Ga61": [0.03, -2.58, -1.83], "Ga109": [-1.6, -0.03, 2.74], "Ga33": [1.54, -0.04, -2.79], "N80": [0.0, -3.3, -0.01]}}, "change of HSE06's formation energy in a cell of twice the area, eV": -0.05}], "to_add_to_HSE06's_formation_energies_eV": {"with Ga from GaN that is in equilibrium with the element N": -1.12}, "charges_tried_and_not_held": {"HSE06": {"+4": "an electron lay in the stack's own empty states, wholly or in part"}, "r²SCAN": {"+4": "the charge or a change of bonds went elsewhere in the stack"}}, "agreement_of_the_functionals": {"formation_energies_of_one_sign": "7 of 7"}, "run_times": ["r²SCAN relaxation in our DFT code, 26 runs (268 to 269 atoms): 61 to 965 s each on 16 vCPUs (AMD EPYC, Intel Xeon).", "search of the defect's forms with the learned potential PET-MAD, 2 runs (268 atoms): 312 to 369 s each on 16 vCPUs (AMD EPYC).", "r²SCAN single point with a search for lower states in our DFT code, 8 runs (268 to 269 atoms): 144 to 1,727 s each on 16 vCPUs (AMD EPYC, AMD EPYC 9755, Intel Xeon, Intel Xeon 6975P-C).", "r²SCAN rough single points on the proposed forms in our DFT code, 4 runs (268 atoms): 169 to 203 s each on 16 vCPUs (AMD EPYC, Intel Xeon).", "relaxations with a learned potential, and not DFT, 14 runs (268 atoms): 6 to 11 s each on one shared H100.", "r²SCAN single point with a search for lower states in our DFT code (268 atoms): 31 s on one H100.", "r²SCAN relaxation in our DFT code, 30 runs (268 atoms): 11 to 43 s each on one H100.", "HSE06 relaxation in our DFT code (269 atoms): 459 s on 16 vCPUs (AMD EPYC).", "HSE06 single point with a search for lower states in our DFT code (269 atoms): 43 s on one H200.", "HSE06 relaxation in our DFT code, 18 runs (268 to 537 atoms): 15 to 86 s each on one H100.", "HSE06 single point with a search for lower states in our DFT code, 18 runs (268 atoms): 41 to 253 s each on one H100.", "HISS single point with a search for lower states in our DFT code, 7 runs (268 atoms): 57 to 179 s each on one H100.", "HISS single point with a search for lower states in our DFT code (269 atoms): 66 s on one H200.", "TASK single point with a search for lower states in our DFT code, 7 runs (268 atoms): 13 to 41 s each on one H100.", "TASK single point with a search for lower states in our DFT code (269 atoms): 142 s on 16 vCPUs (AMD EPYC).", "HSE06 relaxation in our DFT code (538 atoms): 42 s on one H200."]}